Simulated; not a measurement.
{"defect": "interstitial H", "place": "10.9 Å from the electrode's outer plane at interface 1, in the monoclinic HfO₂", "stack": "monoclinic HfO₂(010) between TiN(001) electrodes with 3.7 more O per nm²", "series": ["Interstitial H, in a stack of monoclinic HfO₂(010) between TiN(001) electrodes with 3.7 more O per nm², by its depth", "Interstitials in the middle of the oxide, in a stack of monoclinic HfO₂(010) between TiN(001) electrodes with 3.7 more O per nm², by the element", "Interstitial H in the middle of the oxide, for monoclinic HfO₂ between electrodes, by the electrode"], "model": "The clean cell has 296 atoms and an area of 107 Å², with sides of 10.6 and 10.7 Å. It repeats the electrode and the oxide with no vacuum, so it's a shorted capacitor with two interfaces, whose outer planes of metal are 21.8 Å apart. The electrode is 5 atomic planes of rock-salt TiN(001). It's strained by +2.5% and −3.0% in the plane, to fit the oxide, which has r²SCAN's lattice. The oxide has 4 O atoms beyond its formula for each interface. From interface 1 to 2, its planes of 8 cations have 12, 16, 16, 16, 16, 16, 16 and 12 O atoms before, between and after them. The learned potential PET-MAD annealed its faces from 2200 K, with springs that kept the electrode whole and the layers from mixing. r²SCAN took the lowest of 3 such stacks, tried 14 local disturbances on it (none of the last round lowered it by over 0.06 eV), and relaxed its atoms and period. It is one model, and a real interface has many structures. ", "method": "Plane-wave PAW DFT, with waves that fade out about a cutoff of 510 eV and end at 561, a shifted 2×2×1 k-mesh and 0.2 eV of Gaussian smearing, extrapolated to none. The meta-GGA r²SCAN and the screened hybrid HSE06 each relaxed all the atoms, and the meta-GGA LAK is a single point on r²SCAN's structures. Each functional's last run had a search for lower electronic states, and a free spin unless a note says otherwise. A hybrid gives the oxide the widest gap of these, and is the least suited to the metal. The learned potential PET-MAD relaxed 28 starts at this site. r²SCAN relaxed 3 of the resulting forms, and then the lowest with its ions moved as for a higher and a lower charge. HSE06 began from r²SCAN's lowest, from any near rival of another charge, and with those moves if a level lay near the Fermi level. Before r²SCAN's lowest form was chosen, another learned potential relaxed 64 distortions of the best so far, which gave no new form to try. The lattice is the clean stack's. Every formation energy includes r²SCAN's step to a 4×4×1 mesh, which is −0.02 eV. The oxide's band edges are its bulk's in the same functional, lined up by the potential at its inner atoms. The cell is neutral, so any charge on the defect comes from the electrodes, whose Fermi level sets it. Every value is for this cell's 9.4 × 10¹³ defects per cm², with no correction to a lone defect. Inside the oxide that density favours smaller charges, lowers a positive defect's levels and raises a negative one's. No value has vibrations or temperature.", "known_errors": "Against 10 measured barriers for electrons, in stacks with stoichiometric interfaces, HSE06 was 1.34 eV off on average (42% of their size), mostly too low. That failed our check, as it did no better between like cases than predicting no change. Against 8 measured barriers for electrons, in stacks with oxidised interfaces, HSE06 was 0.80 eV off on average (25% of their size), mostly too low. That failed our check, as it did no better between like cases than predicting no change. A defect's shift of the barrier had the measured sign in 9 of 9 cases in HSE06, as a median over sites, though 7 of those medians were under 0.1 eV. No formation energy or size of a shift was checked. Where this model's barriers differ from a real gate's, a defect inside the oxide can take another charge there, and its energy differs by about its charge times that. In r²SCAN, doubling the cell's area (at one k-point) lowered the formation energies of charged defects inside the oxide by 0.07 to 0.21 eV in HfO₂ (four cases, averaging 3.5% of their mean size) and by 0.4 to 0.5 eV in SiO₂ (three, 23%). It moved two in amorphous Al₂O₃ by −0.1 and +0.7 eV, the second of which had rebuilt the small cell's glass, and two at an interface by up to 0.06 eV. A harder search, from other random starts, agreed within 0.02 eV in 22 of 23 sampled cases, and lowered one O vacancy in a glass by 1.4 eV (23%). Both used only PET-MAD. Further starts from another learned potential lowered 5 of 50 cases by over 0.1 eV, by a median of 0.4 eV (19%) and up to 4.8, and the method says whether this case had those. No search annealed, so a lower form can still be missed, above all in a glass.", "notes": ["In HSE06 and r²SCAN the bonding also changed over 5 Å from the defect (N21–Hf278, N116–Hf130, Hf130–O149 and O258–Hf278), which is particular to this model, and the bands' shifts include that dipole.", "Only places within 3 to 4 Å of one void were tried."], "conventions": "A formation energy exchanges atoms with H₂ molecules. Edges and peaks count from the Fermi level, and the near atoms' places from the defect, with z rising through the oxide from interface 1 to 2. The barrier runs from the Fermi level to the oxide's conduction edge, and HSE06's is for its own relaxed stack. The bands' shift fades towards a far electrode because the two are shorted. A peak is one in the density of Kohn–Sham states on the oxide's atoms near the defect, between −5 and +2.8 eV, and isn't a charge transition level. An orbital of both spins that lay wholly on those atoms would count as two states. The defect's charge state counts from the clean site, and is inferred from the count of electrons, the spin and the electrode's gain of Bader electrons, where those agree. Other charge states are given if they were found within 0.7 eV in r²SCAN, or 0.35 in HSE06. The electrode's gain is a tenth to four fifths of the charge, since the oxide's polarisation offsets part of it, and its outer layer can take part.", "formation_energy_eV": {"HSE06": 1.18, "LAK": 1.17, "r²SCAN": 1.02}, "inferred_charge_state": {"HSE06": "+1", "LAK": "+1", "r²SCAN": "+1"}, "electron_barrier_of_the_clean_interface_eV": {"HSE06": 1.87, "LAK": 1.81, "r²SCAN": 1.71}, "agreement_of_the_functionals": {"formation_energy": "the same sign in all, with a spread of 0.16 eV, or 14% of its mean size"}, "relaxed_structure": {"HSE06": {"bonds_angstrom": {"H297": {"O198": 0.97}}, "new_bonds_between_host_atoms_angstrom": {"N21–Hf278": 2.61, "N116–Hf130": 2.57}, "broken_bonds_angstrom": {"Hf130–O149": 3.13, "O258–Hf278": 3.08}, "largest_move_of_a_host_atom_angstrom": {"within 5 Å": 0.26, "beyond": 0.39}, "near_atoms_angstrom": {"H297": [0.0, 0.0, 0.0], "O198": [-0.57, 0.27, -0.74], "O222": [0.24, 0.98, 1.63], "O218": [-1.08, -1.6, 1.32], "Hf206": [-0.74, 2.2, 0.29], "O213": [1.56, -1.61, 1.24], "O186": [1.91, 0.28, -1.68], "Hf202": [-2.5, -0.77, -0.17], "Hf182": [0.26, -0.82, -2.48], "O192": [-1.23, -2.06, -1.36], "O210": [-2.42, 1.01, 0.89], "O195": [1.42, -2.16, -1.27], "Hf230": [0.18, -0.72, 2.84], "Hf201": [2.88, -0.76, -0.22], "Hf208": [0.14, -3.02, 0.22], "O209": [2.87, 0.97, 0.91], "O194": [0.56, 2.93, -1.22]}}, "r²SCAN": {"bonds_angstrom": {"H297": {"O198": 0.98}}, "new_bonds_between_host_atoms_angstrom": {"N21–Hf278": 2.62, "N116–Hf130": 2.6}, "broken_bonds_angstrom": {"Hf130–O149": 3.14, "O258–Hf278": 3.1}, "largest_move_of_a_host_atom_angstrom": {"within 5 Å": 0.25, "beyond": 0.39}}}, "other_minima_without_the_electronic_search": {"r²SCAN": [{"eV_higher": 0.05, "bonded_to": "one O"}, {"eV_higher": 0.77, "bonded_to": "three Hf"}]}, "electrons": {"HSE06": {"oxide_edges_nearest_the_defect_in_the_clean_stack_eV": {"valence": -3.81, "conduction": 1.87}, "those_edges_as_the_layer_of_defects_shifts_them_eV": {"valence": -4.0, "conduction": 1.68}, "peaks_that_it_adds_in_that_gap": "none found", "bader_electrons_gained_by_the_electrode": 0.59, "bader_charges": {"H297": 0.6, "O198": -1.33}, "their_changes_from_the_clean_stack": {"O198": 0.03}, "spin_on_the_near_atoms_muB": 0.0, "shift_of_the_oxide's_bands_eV_by_distance_from_that_interface": {"4 Å": -0.03, "7 Å": -0.15, "11 Å": -0.19, "15 Å": -0.11, "18 Å": -0.01}}, "LAK": {"oxide_edges_nearest_the_defect_in_the_clean_stack_eV": {"valence": -2.99, "conduction": 1.81}, "those_edges_as_the_layer_of_defects_shifts_them_eV": {"valence": -3.19, "conduction": 1.62}, "peaks_that_it_adds_in_that_gap": "none found", "bader_electrons_gained_by_the_electrode": 0.59, "bader_charges": {"H297": 0.59, "O198": -1.33}, "their_changes_from_the_clean_stack": {"O198": 0.04}, "spin_on_the_near_atoms_muB": 0.0, "shift_of_the_oxide's_bands_eV_by_distance_from_that_interface": {"4 Å": -0.04, "7 Å": -0.15, "11 Å": -0.2, "15 Å": -0.11, "18 Å": -0.02}}, "r²SCAN": {"oxide_edges_nearest_the_defect_in_the_clean_stack_eV": {"valence": -2.87, "conduction": 1.71}, "those_edges_as_the_layer_of_defects_shifts_them_eV": {"valence": -3.07, "conduction": 1.52}, "peaks_that_it_adds_in_that_gap": "none found", "bader_electrons_gained_by_the_electrode": 0.58, "bader_charges": {"H297": 0.59, "O198": -1.31}, "their_changes_from_the_clean_stack": {"O198": 0.02}, "spin_on_the_near_atoms_muB": 0.0, "shift_of_the_oxide's_bands_eV_by_distance_from_that_interface": {"4 Å": -0.04, "7 Å": -0.15, "11 Å": -0.19, "15 Å": -0.11, "18 Å": -0.02}}}, "run_times": ["search of the defect's forms with the learned potential PET-MAD (297 atoms): 333 s on 16 vCPUs (AMD EPYC).", "relaxation with r²SCAN, 2 runs (296 atoms): 136 to 340 s each on 16 vCPUs (AMD EPYC).", "single point with r²SCAN, 4 runs (296 to 297 atoms): 256 to 1,005 s each on 32 vCPUs (AMD EPYC).", "relaxation with r²SCAN (297 atoms): 47 s on one H100.", "relaxation with r²SCAN, 3 runs (297 atoms): 459 to 576 s each on 32 vCPUs (AMD EPYC).", "relaxation with r²SCAN (297 atoms): 47 s on one H200.", "relaxations with a learned potential, and not DFT (297 atoms): 14 s on one shared H100.", "single point with HSE06 (296 atoms): 221 s on one H100.", "relaxation with HSE06 (296 atoms): 43 s on one H100.", "single point with HSE06, 2 runs (296 to 297 atoms): 195 to 249 s each on one H200.", "relaxation with HSE06, 2 runs (296 to 297 atoms): 71 to 72 s each on one H200.", "single point with LAK, 2 runs (296 to 297 atoms): 731 to 1,092 s each on 32 vCPUs (AMD EPYC)."]}